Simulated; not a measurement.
{"material": "amorphous SiO₂/largely crystalline HfO₂ with an oxide layer of 50% Dy and 50% Nd", "family": "dipole layers between amorphous silica and largely crystalline hafnia", "design": {"dopant": "Dy", "codopant": "Nd", "share": 50}, "added_cations_1e14_per_cm2": {"Dy": 3.63, "Nd": 3.63}, "method": "Learned potentials made this structure. NEP89 quenched the two films, and PET-MAD relaxed them, and then, with every mass set to 25 u, melted the middle of the stack at 5000 K, held it at 3200 K for 4.5 ps, cooled it to 1400 K in 9 ps and then to 100 K, and relaxed it. r²SCAN in our DFT code at 500 eV (PAW, Γ point, dipole correction) then relaxed it for up to 12 steps, towards 0.12 eV/Å. Atoms tagged 0 stayed where the potentials put them, and those tagged 2 moved as one body. The undoped stacks' and crystalline oxides' values were calculated beforehand in our DFT code, with the same PAW files. A threshold shift is the vacuum step of a blank, which is the same stack with a layer of HfO₂, less this stack's. The learned potential is poor for open 4f shells, so it melted Y in place of Dy, and only the DFT relaxation tells the two apart. There Dy is trivalent, with its 4f electrons held in the core, so their levels are left out of the gap. The learned potential is poor for open 4f shells, so it melted La in place of Nd, and only the DFT relaxation tells the two apart. There Nd is trivalent, with its 4f electrons held in the core, so their levels are left out of the gap.", "check_against_measurements": "This method missed its check: for six elements, differences between mean shifts were 0.32 V off, where 0.25 was allowed and predicting no change gives 0.44. That supports a large change's direction, and not its size. The other quantities are unchecked. Measured with Dy alone, in other stacks: about −0.25 V from a 1 nm cap, of which an unknown share reached the interface (Van Elshocht et al., Journal of Vacuum Science and Technology B 27, 209, 2009). No measured shift was compared for Nd.", "limits": "There is no silicon channel, gate metal or fixed charge, and the layer was put at the interface by hand. The potentials have no explicit long-range electrostatics. PET-MAD's energies favour large dipoles more than r²SCAN's do, so it probably exaggerates differences between layers. The slab's free faces can set its gap. The melt's height is fixed by an assumed volume for each oxide, which the added thickness mostly repeats.", "note": "This is one small glass. Its step scatters from glass to glass by 0.6 to 1.2 V, depending on the layer, so only the mean of many is a prediction. A state's shares are as our DFT code divides it among the atoms, and another division would give other shares.", "caution": "Some of these results are doubtful; see the notes after them.", "zero_of_the_shifts": "The blank only adds HfO₂ to HfO₂, which should shift nothing, yet its vacuum step lies 0.26 ± 0.05 V from that of the stack with no layer, for an unknown cause. So the zero of these shifts is unsure by about that much, and those from the blank were mostly more negative than the measured ones.", "threshold_shift_of_all_cells_V": {"mean": -0.592, "standard_error": 0.069, "cells": 128, "mean_from_the_stack_with_no_layer": -0.327}, "r2SCAN": {"vacuum_step_hafnia_less_silica_eV": -1.825, "slab_gap_eV": 3.83, "highest_filled_state_shares": {"Si": 0.02, "O": 0.95, "Hf": 0.01, "Dy": 0.0, "Nd": 0.02}, "lowest_empty_state_shares": {"Si": 0.0, "O": 0.39, "Hf": 0.61, "Dy": 0.0, "Nd": 0.0}, "threshold_shift_V": 0.421, "largest_force_left_eV_per_angstrom": 0.45, "dopants": {"Dy": {"effective_coordination_number": 5.99, "oxygen_bond_angstrom": 2.319, "share_of_its_oxygens_on_Si": 0.65, "share_of_its_oxygens_on_Hf": 0.52}, "Nd": {"effective_coordination_number": 5.48, "oxygen_bond_angstrom": 2.384, "share_of_its_oxygens_on_Si": 0.68, "share_of_its_oxygens_on_Hf": 0.41}}, "Si_O_Si_bridges": 37, "oxygens_on_one_Si": 22, "O_O_bonds": 0}, "structure_from_the_learned_potentials": {"cell_angstrom": [10.5, 10.5, 29.0], "elements": "Si O Si O O Si Si O Si O O O O Si O Si O O O O Si O Si O O Si Si Si O O O O Si O O Si O O O Si O O O Si O Si O O O O O O O Si Si O O O O O O O Si Si Si O Si O O Si O O O Hf O O O Hf Hf O Hf O O O O O O O O O O Hf O O O Hf O O O Hf O O O O O Hf O O O Hf O Hf O Hf Hf O Hf O O O O O Hf Hf O Hf Hf O O O Hf O Hf Hf O O Hf O O O Hf O Hf Hf Dy O O O O Nd O O O Nd Dy O Dy Nd Dy O O O Nd O", "tags": "00001100011011111111101000011110101011010100110101001100111000000000110012211121221212212221111111212211222122122122121112221111221221122122211111111111111111111111", "positions_angstrom": [[4.75, 7.036, 8.656], [2.42, 5.132, 5.91], [0.911, 1.338, 6.175], [9.968, 1.146, 5.406], [1.157, 9.086, 17.754], [7.215, 5.562, 9.266], [4.015, 5.354, 6.288], [6.361, 6.863, 8.866], [9.177, 10.267, 5.839], [10.154, 7.872, 9.771], [7.833, 9.511, 11.165], [8.077, 5.046, 8.009], [0.418, 5.816, 12.744], [4.374, 0.771, 11.209], [6.064, 4.728, 10.132], [8.217, 9.047, 15.139], [2.462, 4.175, 10.674], [7.277, 10.392, 15.342], [4.609, 0.953, 9.608], [2.091, 8.842, 9.472], [1.462, 4.671, 9.434], [4.184, 5.686, 7.897], [3.008, 8.42, 10.73], [8.884, 2.545, 8.121], [4.571, 6.675, 5.5], [6.017, 2.934, 6.263], [1.333, 4.062, 6.504], [8.2, 0.537, 10.749], [7.933, 8.405, 13.658], [6.936, 3.908, 12.471], [3.898, 9.683, 11.338], [9.097, 10.41, 7.479], [4.124, 4.111, 14.693], [2.568, 8.235, 5.519], [3.386, 1.912, 11.735], [8.727, 3.839, 7.148], [1.104, 2.836, 12.667], [7.116, 1.132, 9.678], [7.56, 3.459, 6.058], [8.74, 4.608, 14.89], [10.188, 4.301, 6.51], [6.182, 6.523, 12.426], [1.618, 2.688, 5.669], [0.97, 7.788, 8.872], [1.627, 6.277, 9.082], [0.83, 9.334, 16.086], [4.386, 8.223, 7.596], [2.925, 4.146, 15.844], [6.209, 0.022, 7.515], [9.633, 0.733, 9.921], [0.701, 8.116, 7.337], [10.209, 9.089, 5.318], [10.475, 4.323, 9.913], [2.521, 3.265, 12.048], [6.171, 10.5, 5.885], [0.667, 1.459, 7.775], [8.07, 5.782, 10.725], [8.749, 3.016, 14.38], [4.203, 7.433, 10.139], [5.818, 1.536, 5.423], [7.659, 10.104, 5.309], [1.819, 3.884, 8.025], [4.148, 8.184, 5.973], [5.887, 1.155, 8.624], [1.2, 8.951, 6.033], [4.926, 4.071, 5.87], [9.696, 1.158, 8.365], [5.078, 9.391, 5.384], [5.169, 2.932, 14.685], [6.676, 5.195, 11.602], [1.77, 10.483, 6.045], [5.759, 2.565, 7.834], [6.565, 2.144, 18.038], [4.248, 2.443, 23.267], [0.248, 9.447, 21.678], [6.204, 4.203, 19.921], [1.249, 2.624, 17.702], [7.932, 0.654, 18.42], [6.914, 7.693, 22.164], [4.787, 5.621, 14.733], [4.25, 5.942, 23.266], [3.105, 0.694, 23.689], [9.235, 2.051, 17.608], [5.547, 7.692, 23.636], [1.475, 4.162, 19.906], [0.25, 5.945, 21.678], [5.498, 9.446, 21.68], [9.423, 4.098, 19.615], [0.295, 4.193, 23.633], [8.024, 2.443, 21.875], [8.026, 5.944, 21.873], [2.471, 4.291, 17.867], [6.666, 7.765, 20.023], [6.485, 6.266, 18.016], [9.046, 9.48, 18.044], [5.345, 6.095, 19.589], [1.194, 0.424, 15.996], [1.36, 0.669, 19.824], [8.354, 4.194, 23.686], [10.442, 5.912, 19.519], [5.495, 2.445, 21.68], [3.106, 7.694, 23.688], [9.114, 6.148, 17.997], [4.008, 8.907, 17.665], [0.245, 2.442, 21.676], [9.499, 2.442, 23.263], [3.103, 4.194, 23.691], [3.801, 2.921, 18.456], [5.545, 4.192, 23.636], [9.502, 9.442, 23.267], [1.418, 7.775, 20.011], [9.499, 5.942, 23.264], [0.298, 0.694, 23.635], [5.379, 9.536, 16.175], [1.663, 4.194, 22.162], [2.776, 9.444, 21.876], [5.203, 9.401, 19.58], [5.498, 5.943, 21.679], [8.362, 1.499, 12.037], [6.497, 9.561, 17.973], [4.065, 7.741, 19.929], [8.356, 0.695, 23.691], [4.25, 9.444, 23.265], [6.913, 0.694, 22.165], [9.394, 7.734, 19.867], [10.497, 9.478, 19.558], [7.956, 7.711, 18.322], [1.311, 6.031, 17.98], [2.773, 2.444, 21.878], [2.777, 5.942, 21.876], [5.311, 2.273, 19.565], [5.546, 0.695, 23.638], [1.662, 0.693, 22.161], [2.644, 7.561, 18.43], [3.79, 5.786, 18.348], [8.025, 9.444, 21.882], [1.664, 7.694, 22.162], [4.136, 0.556, 19.488], [8.356, 7.691, 23.69], [0.297, 7.695, 23.634], [6.912, 4.194, 22.162], [8.489, 5.761, 13.758], [6.595, 6.542, 14.565], [0.099, 2.425, 19.484], [0.019, 2.353, 15.833], [2.209, 7.824, 11.969], [3.295, 4.177, 13.212], [9.797, 9.246, 15.437], [6.646, 0.602, 20.075], [7.783, 4.21, 17.883], [5.642, 0.653, 12.23], [9.336, 0.762, 19.865], [7.319, 4.914, 15.676], [9.649, 3.656, 11.873], [6.094, 8.906, 12.349], [5.36, 8.342, 14.494], [2.805, 0.831, 17.71], [2.186, 6.503, 13.853], [6.794, 2.038, 13.64], [4.318, 0.574, 16.149], [10.026, 4.523, 15.858], [7.547, 7.859, 16.092], [9.66, 7.458, 11.868], [1.724, 8.218, 15.372]]}, "structure_after_r2SCAN": {"cell_angstrom": [10.5, 10.5, 29.0], "elements": "Si O Si O O Si Si O Si O O O O Si O Si O O O O Si O Si O O Si Si Si O O O O Si O O Si O O O Si O O O Si O Si O O O O O O O Si Si O O O O O O O Si Si Si O Si O O Si O O O Hf O O O Hf Hf O Hf O O O O O O O O O O Hf O O O Hf O O O Hf O O O O O Hf O O O Hf O Hf O Hf Hf O Hf O O O O O Hf Hf O Hf Hf O O O Hf O Hf Hf O O Hf O O O Hf O Hf Hf Dy O O O O Nd O O O Nd Dy O Dy Nd Dy O O O Nd O", "tags": "00001100011011111111101000011110101011010100110101001100111000000000110012211121221212212221111111212211222122122122121112221111221221122122211111111111111111111111", "positions_angstrom": [[4.75, 7.036, 8.656], [2.42, 5.132, 5.91], [0.911, 1.338, 6.175], [9.968, 1.146, 5.406], [1.222, 9.22, 17.197], [7.214, 5.563, 9.228], [4.015, 5.354, 6.288], [6.361, 6.863, 8.866], [9.177, 10.267, 5.839], [10.118, 7.894, 9.688], [7.716, 9.401, 10.746], [8.077, 5.046, 8.009], [0.237, 5.471, 12.394], [4.36, 0.674, 11.212], [6.107, 4.645, 10.045], [8.342, 9.082, 14.639], [2.247, 3.986, 10.594], [7.454, 10.443, 14.99], [4.633, 0.867, 9.616], [2.086, 8.809, 9.5], [1.351, 4.662, 9.376], [4.184, 5.686, 7.897], [2.94, 8.33, 10.782], [8.884, 2.545, 8.121], [4.571, 6.675, 5.5], [6.017, 2.934, 6.263], [1.333, 4.062, 6.504], [8.168, 0.436, 10.642], [7.991, 8.538, 13.16], [7.204, 3.738, 12.244], [3.803, 9.619, 11.374], [9.097, 10.41, 7.479], [4.156, 4.1, 14.369], [2.568, 8.235, 5.519], [3.339, 1.807, 11.698], [8.727, 3.839, 7.148], [1.163, 2.78, 12.821], [7.132, 1.233, 9.659], [7.56, 3.459, 6.058], [8.948, 4.702, 14.445], [10.188, 4.301, 6.51], [6.098, 6.308, 12.332], [1.618, 2.688, 5.669], [0.97, 7.788, 8.872], [1.61, 6.266, 9.108], [0.954, 9.33, 15.517], [4.386, 8.223, 7.596], [2.759, 4.032, 15.302], [6.209, 0.022, 7.515], [9.652, 0.77, 9.923], [0.701, 8.116, 7.337], [10.209, 9.089, 5.318], [10.334, 4.322, 9.697], [2.507, 3.174, 11.97], [6.171, 10.5, 5.885], [0.667, 1.459, 7.775], [8.068, 5.802, 10.663], [9.011, 3.095, 13.983], [4.229, 7.444, 10.163], [5.818, 1.536, 5.423], [7.659, 10.104, 5.309], [1.819, 3.884, 8.025], [4.148, 8.184, 5.973], [5.887, 1.155, 8.624], [1.2, 8.951, 6.033], [4.926, 4.071, 5.87], [9.696, 1.158, 8.365], [5.078, 9.391, 5.384], [5.228, 2.964, 14.339], [6.75, 5.061, 11.511], [1.77, 10.483, 6.045], [5.759, 2.565, 7.834], [6.593, 2.13, 17.357], [4.27, 2.432, 22.61], [0.27, 9.436, 21.022], [6.252, 4.197, 19.263], [1.316, 2.56, 17.111], [8.002, 0.665, 17.694], [6.936, 7.682, 21.508], [4.781, 5.572, 14.672], [4.272, 5.931, 22.609], [3.127, 0.683, 23.032], [9.298, 2.142, 17.032], [5.569, 7.681, 22.98], [1.544, 4.159, 19.283], [0.272, 5.934, 21.022], [5.52, 9.435, 21.024], [9.503, 4.107, 19.055], [0.317, 4.182, 22.977], [8.046, 2.432, 21.219], [8.048, 5.933, 21.217], [2.469, 4.256, 17.397], [6.68, 7.731, 19.386], [6.486, 6.282, 17.316], [9.099, 9.456, 17.401], [5.362, 6.095, 18.905], [1.341, 0.394, 15.307], [1.387, 0.678, 19.239], [8.376, 4.182, 23.03], [10.483, 5.941, 18.891], [5.517, 2.434, 21.023], [3.128, 7.683, 23.031], [9.123, 6.114, 17.408], [4.014, 8.991, 17.058], [0.267, 2.431, 21.019], [9.521, 2.431, 22.606], [3.125, 4.183, 23.035], [3.863, 2.906, 17.83], [5.567, 4.181, 22.979], [9.524, 9.431, 22.61], [1.446, 7.741, 19.34], [9.521, 5.931, 22.607], [0.32, 0.683, 22.979], [5.408, 9.586, 15.652], [1.685, 4.183, 21.506], [2.798, 9.433, 21.22], [5.221, 9.394, 18.958], [5.52, 5.932, 21.022], [8.404, 1.239, 12.023], [6.538, 9.524, 17.39], [4.083, 7.725, 19.235], [8.378, 0.684, 23.034], [4.272, 9.433, 22.609], [6.935, 0.682, 21.508], [9.421, 7.741, 19.256], [10.523, 9.488, 18.93], [7.997, 7.704, 17.728], [1.323, 6.02, 17.342], [2.795, 2.433, 21.221], [2.799, 5.931, 21.22], [5.372, 2.242, 18.911], [5.568, 0.684, 22.981], [1.684, 0.682, 21.505], [2.648, 7.565, 17.72], [3.807, 5.777, 17.68], [8.047, 9.433, 21.226], [1.686, 7.682, 21.506], [4.176, 0.559, 18.894], [8.378, 7.68, 23.034], [0.319, 7.684, 22.978], [6.934, 4.182, 21.506], [8.456, 5.923, 13.468], [6.583, 6.463, 14.389], [0.088, 2.377, 18.812], [0.454, 2.515, 15.017], [2.143, 7.609, 11.954], [3.396, 4.242, 12.875], [9.96, 9.15, 14.824], [6.709, 0.602, 19.405], [7.837, 4.15, 17.442], [5.656, 0.525, 12.182], [9.352, 0.742, 19.206], [7.532, 4.773, 15.294], [9.667, 3.393, 11.594], [6.053, 8.711, 11.946], [5.462, 8.296, 14.114], [2.838, 0.814, 17.131], [1.819, 6.092, 13.784], [6.923, 1.919, 13.547], [4.419, 0.663, 15.599], [10.407, 4.757, 15.154], [7.712, 7.879, 15.588], [9.607, 7.321, 11.73], [1.866, 8.085, 15.085]]}, "notes_on_the_results": {"known_limit": "Where our DFT code holds a lanthanide's 4f shell in the core, it uses pslibrary's PAW files with an added f projector. That projector was set by agreement with VASP, so a repeat in VASP isn't wholly independent. "}, "run_times": ["melt and quench of 2 cells with the learned potential PET-MAD, 64 runs (164 atoms): 3,372 to 6,911 s each on 4 vCPUs (AMD EPYC).", "r²SCAN relaxation in our DFT code, 128 runs (164 atoms): 130 to 1,704 s each on 16 vCPUs (AMD EPYC, Intel Xeon).", "HSE06 single point in our DFT code, 4 runs (164 atoms): 450 to 790 s each on 16 vCPUs (AMD EPYC)."]}